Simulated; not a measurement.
{"formula": "Sr8Zn2In", "space_group": "C2/m", "property": "relaxed structure and formation energy", "method": {"name": "r²SCAN", "program": "dft", "known_error": "On alloys and other crystals with few anions or none in our tests, it missed measured formation enthalpies by 0.05 eV per atom and volumes by 1.5% on average. Its competing phases and elements may have used any of our builds. Put on one zero, their energies agreed within 0.13 meV per atom in nine of ten, but about one magnetic run in fifty ended in another state."}, "notes": ["A learned potential took the relaxation's first steps, and DFT finished it. No distortion of lower symmetry was looked for, except any that an order of spins or orbitals brings, so the crystal may be unstable against one.", "The hull is built from a list of measured and predicted phases of these elements, in the same method. Most of those were relaxed by a learned potential and then loosely by DFT, which in a few left the potential's cell as it was.", "The states at the Fermi level are averaged over about 0.1 eV.", "A label such as Sr1 counts that element's sites, in the structure's order.", "The formation energy is relative to fcc Sr (ferromagnetic in r²SCAN, unlike the real metal; the moments lower that metal by about 8 meV per Sr atom), hcp Zn and tetragonal In.", "Our list of phases has no other structure of this formula, so none was compared.", "r²SCAN can give a metal moments that are too large, or that the real one lacks, and can choose the wrong order."], "structure": {"cell": {"a": 10.195, "b": 14.996, "c": 6.146, "beta": 104.62}, "sites": [["Sr", "4g", 0, 0.2381, 0], ["Sr", "4i", 0.3704, 0, 0.1923], ["Sr", "8j", 0.193, 0.1296, 0.5874], ["Zn", "4h", 0, 0.3166, 0.5], ["In", "2a", 0, 0, 0]], "relaxed_in": "r²SCAN", "before_relaxation": {"source": "a calculated one from the Alexandria database", "space_group": "C2/m", "cell": {"a": 10.156, "b": 15.064, "c": 6.224, "beta": 105.65}, "sites": [["Sr", "4g", 0, 0.2362, 0], ["Sr", "4i", 0.3702, 0, 0.1892], ["Sr", "8j", 0.1949, 0.1288, 0.5853], ["Zn", "4h", 0, 0.3161, 0.5], ["In", "2a", 0, 0, 0]]}}, "values": {"formation_energy_eV_per_atom": -0.121, "energy_above_hull_meV_per_atom": 77, "cohesive_energy_eV_per_atom": 1.91, "band_gap_eV": 0.0, "states_at_fermi_level_per_eV_per_atom": 0.54, "unenhanced_sommerfeld_coefficient_mJ_per_K2_per_mol_of_atoms": 1.27, "density_g_per_cm3": 3.46, "volume_Å3_per_atom": 41.33, "magnetic_order": "ferromagnetic", "kind_of_order_is_decided_in_this_method": true, "net_moment_μB_per_formula_unit": 0.83, "dimensions_of_bonding": 3, "is_polar": false, "nearest_neighbours_Å": {"Sr–Zn": 3.29, "Sr–In": 3.57}, "neighbours": {"Sr1": "2 Zn at 3.29 Å, 1 In at 3.57 Å and 8 Sr at 3.93 to 4.40 Å", "Sr2": "2 Zn at 3.41 Å, 1 In at 3.66 Å and 8 Sr at 3.89 to 4.40 Å", "Sr3": "2 Zn at 3.39 and 3.40 Å (107° apart), 8 Sr at 3.81 to 4.18 Å and 2 In at 4.07 and 4.14 Å", "Zn": "8 Sr at 3.29 to 3.41 Å [square antiprism]", "In": "12 Sr at 3.57 to 4.14 Å [cuboctahedron]"}, "lowest_mixture_of_other_formulas": [{"formula": "SrZn", "space_group": "Pnma", "share_of_atoms": 0.364, "formation_energy_eV_per_atom": -0.201, "structure_is_from": "the Materials Project"}, {"formula": "Sr28In11", "space_group": "Imm2", "share_of_atoms": 0.322, "formation_energy_eV_per_atom": -0.388, "structure_is_from": "the Materials Project"}, {"formula": "Sr", "share_of_atoms": 0.314}], "energy_above_that_mixture_meV_per_atom": 77}, "run_times": {"relaxation_and_ground_state": ["The learned potential PET-MAD, first guess at the structure, which DFT may not use (11 atoms): 13 s on 4 vCPUs (AMD EPYC).", "r²SCAN single point, 2 runs (11 atoms): 12 s (80 k-points, light settings) and 50 s (24 k-points, spin-polarised) on 4 vCPUs (AMD EPYC).", "r²SCAN single point, 16 runs (spin-polarised, light settings): from 15 s (11 atoms, 80 k-points) to 1.9 min (44 atoms, 24 k-points) on 16 vCPUs, summing to 11 min.", "r²SCAN relaxation, 4 runs (spin-polarised): from 33 s (11 atoms, 200 k-points, 2 steps) to 1.9 min (22 atoms, 100 k-points, 2 steps) on 16 vCPUs (AMD EPYC), summing to 4.3 min.", "r²SCAN single point with band energies (11 atoms, 200 k-points, bands at 174 k-points, spin-polarised): 51 s on 16 vCPUs (AMD EPYC).", "Together these used 4.4 vCPU-hours."]}}